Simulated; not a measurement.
{"formula": "La3AgN3", "space_group": "P4/mmm", "property": "relaxed structure and formation energy", "method": {"name": "r²SCAN", "program": "dft", "known_error": "On compounds other than oxides and halides in our tests, it missed measured formation enthalpies by 0.06 eV per atom and volumes by 1.6% on average. Its competing phases and elements may have used any of our builds. Put on one zero, their energies agreed within 0.13 meV per atom in nine of ten, but about one magnetic run in fifty ended in another state."}, "notes": ["A learned potential took the relaxation's first steps, and DFT finished it. No distortion of lower symmetry was looked for, except any that an order of spins or orbitals brings, so the crystal may be unstable against one.", "The hull is built from a list of measured and predicted phases of these elements, in the same method. Most of those were relaxed by a learned potential and then loosely by DFT, which in a few left the potential's cell as it was.", "In our tests the cohesive energies of 22 transition metals missed by 0.4 eV per atom on average, and a compound carries its elements' errors in proportion.", "The states at the Fermi level are averaged over about 0.1 eV.", "A label such as La1 counts that element's sites, in the structure's order.", "The formation energy is relative to fcc Ag, double hcp La and N₂ molecules.", "Our list of phases has no other structure of this formula, so none was compared."], "structure": {"cell": {"a": 3.763, "c": 9.191}, "sites": [["Ag", "1a", 0, 0, 0], ["La", "1b", 0, 0, 0.5], ["La", "2h", 0.5, 0.5, 0.2231], ["N", "1d", 0.5, 0.5, 0.5], ["N", "2g", 0, 0, 0.2303]], "relaxed_in": "r²SCAN", "before_relaxation": {"source": "a calculated one from the Alexandria database", "space_group": "P4/mmm", "cell": {"a": 3.771, "c": 9.241}, "sites": [["Ag", "1a", 0, 0, 0], ["La", "1b", 0, 0, 0.5], ["La", "2h", 0.5, 0.5, 0.2254], ["N", "1d", 0.5, 0.5, 0.5], ["N", "2g", 0, 0, 0.2321]]}}, "values": {"formation_energy_eV_per_atom": -1.212, "energy_above_hull_meV_per_atom": 101, "cohesive_energy_eV_per_atom": 5.36, "band_gap_eV": 0.0, "states_at_fermi_level_per_eV_per_atom": 0.32, "unenhanced_sommerfeld_coefficient_mJ_per_K2_per_mol_of_atoms": 0.74, "density_g_per_cm3": 7.23, "volume_Å3_per_atom": 18.59, "magnetic_order": "none", "dimensions_of_bonding": 3, "is_polar": false, "nearest_neighbours_Å": {"Ag–N": 2.12, "La–N": 2.48}, "neighbours": {"Ag": "2 N at 2.12 Å (180° apart) and 8 La at 3.36 Å", "La1": "6 N (2 at 2.48 and 4 at 2.66 Å) and 12 La (8 at 3.68 and 4 at 3.76 Å) [LaN₆ octahedron]", "La2": "5 N (1 at 2.55 and 4 at 2.66 Å), 4 Ag at 3.36 Å and 8 La (4 at 3.68 and 4 at 3.76 Å)", "N1": "6 La (2 at 2.55 and 4 at 2.66 Å)", "N2": "1 Ag at 2.12 Å and 5 La (1 at 2.48 and 4 at 2.66 Å)"}, "shortest_distances_of_other_pairs_Å": {"Ag–Ag": 3.76}, "lowest_mixture_of_other_formulas": [{"formula": "LaN", "space_group": "I4mm", "share_of_atoms": 0.857, "formation_energy_eV_per_atom": -1.531, "structure_is_from": "our own calculations"}, {"formula": "Ag", "share_of_atoms": 0.143}], "energy_above_that_mixture_meV_per_atom": 101}, "notes_on_the_results": {"notes": ["Through its 6 N, La1 shares edges with 12 La, and corners with 4 La (La–N–La 180°). Through its 5 N, La2 shares edges with 8 La, and corners with 5 La (La–N–La 177 to 180°). That count leaves out Ag.", "The LaN in the mixture lies 12 meV per atom below a measured form, which is in space group Fm-3m (COD 1537959).", "No lower state came from starting with parallel spins."]}, "run_times": {"relaxation_and_ground_state": ["The learned potential PET-MAD, first guess at the structure, which DFT may not use (7 atoms): 11 s on 4 vCPUs (AMD EPYC).", "r²SCAN single point, 5 runs (7 atoms): from 7 s (72 k-points, spin-polarised) to 18 s (256 k-points, spin-polarised, light settings) on 4 vCPUs (AMD EPYC), summing to 57 s.", "r²SCAN relaxation (7 atoms, 294 k-points, 5 steps): 14 s on 4 vCPUs (AMD EPYC).", "r²SCAN single point with band energies (7 atoms, 384 k-points, bands at 164 k-points): 14 s on 4 vCPUs (AMD EPYC).", "Together these used 6.4 vCPU-minutes."]}}